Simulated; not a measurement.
{"formula": "Hf2CuAl3", "space_group": "P6_3/mmc", "property": "optical response and colour of a metal", "method": {"name": "r²SCAN", "program": "dft", "known_error": "In our tests on 21 metals, its reflectance near 633 nm missed the measured one by 4 percentage points in the median, but by 19 to 28 in copper, TiN and AuAl₂, and in an earlier test by 38 in VN."}, "notes": ["The spectrum is that of independent particles, without local fields or spin–orbit coupling. The free electrons' damping isn't calculated, but taken as 0.1 eV. The transitions between bands are smeared by 0.1 eV, and their lifetimes, which would smooth peaks and dips, are left out.", "A reflectance is a flat surface's at normal incidence, and the colour is that of its mirror reflection in daylight. They and ε are means over polarisations. The film is free-standing and has that mean ε, and the sunlight is AM1.5G. The sphere is far smaller than the wavelength, and a value for a range is a mean over photon energy.", "These are the figures of the magnetic order that is given, and can change much with that order. The plasma energy and colour can be far off if the moments are false.", "The lowest plasmon is taken as the first energy at which ε₁ rises through zero with an ε₂ under 2, or under 5 if that zero is sharp. The strongest peak of energy loss can lie far higher. Over 8 eV ε₁ often grazes zero, so the plasmon can be many eV wide, and another zero could have counted. Its energy hasn't been tested against measurement."], "caution": "The crystal's structure or ground state is in some doubt; see the notes after the results.", "structure": {"cell": {"a": 5.264, "c": 8.206}, "sites": [["Hf", "4f", "1/3", "2/3", 0.0673], ["Cu", "2a", 0, 0, 0], ["Al", "6h", 0.8312, 0.6624, 0.25]], "relaxed_in": "r²SCAN", "starting_structure": "a calculated one from the Alexandria database"}, "values": {"unscreened_plasma_energy_of_free_electrons_eV": 3.38, "least_unscreened_plasma_energy_over_polarisations_eV": 2.92, "polarisation_of_plasmon_and_onset": "along c", "lowest_plasmon_eV": 17.8, "interband_onset_eV": null, "reflectance_percent": {"450 nm": 51, "550 nm": 54, "633 nm": 54, "650 nm": 54}, "permittivity_at_633_nm": {"ε1": 3.1, "ε2": 23}, "interband_ε2": {"0.5 eV": 53, "0.75 eV": 46, "1 eV": 34, "1.25 eV": 25, "1.5 eV": 23, "2 eV": 23, "3 eV": 16, "5 eV": 11}, "colour_CIELAB": {"L*": 78, "a*": -1, "b*": 3, "C*": 3}, "sunlight_absorbed_by_an_opaque_piece_percent": 44, "daylight_through_a_10_nm_film_percent": 21, "width_of_hyperbolic_range_eV": 0.0, "absorption_of_a_small_sphere_in_water_um2_per_um3": {"400 to 700 nm": 13, "700 to 1350 nm": 5.1}, "mean_interband_ε2_from_800_to_2500_nm": 35}, "ground_state": {"method": "r²SCAN", "program": "dft", "energy_above_hull_meV_per_atom": 5, "magnetic_order": "ferromagnetic"}, "notes_on_the_results": {"notes": ["The free electrons' plasma energy is 3.38 eV (2.9 across c and 4.2 along c). The plasmon is given for light polarised along c, where the crystal conducts best. That polarisation's ε₁ first rises through zero at 1.28 eV, but with an ε₂ of 29 that is too damped to count as a plasmon. The lowest zero that is sharp, or has little loss, is the plasmon at 17.80 eV.", "For light polarised along c, the ε₂ of the transitions between bands is already over 1 at 0.3 eV, the lowest energy that is looked at, so no onset is given. A clear window, in which it stays under 1 just above the plasmon, is looked for only where the plasmon lies under 5 eV.", "At 633 nm, by axis, ε is 5.8 + 23i across c and −2.1 + 24i along c. Depending on the polarisation, it reflects 53% across c and 58% along c, a contrast of 6 points by the unrounded values.", "The absorption of a small sphere of it in water has no strong, clear peak between 0.5 and 5 eV, but rises to 50 μm² per μm³ by 5 eV. The sphere's plasmon needs ε₁ near −3.5 and a small ε₂.", "From 1.83 eV to 2.84 eV, ε₁ is negative for one polarisation and positive for another, and that is the widest of several such stretches. But to count as hyperbolic it has to be larger in size than ε₂ in both, and no such range is 0.05 eV wide. Within that stretch it comes nearest at 2.33 eV, where ε is 2.5 + 22i across c and −2.2 + 19i along c.", "The remaining notes are on the crystal's structure and ground state.", "The crystal lies 5 meV per atom above another structure of this formula, one from the Materials Project in space group R-3m.", "DFT often gives a metal weak moments that the real one lacks, so this one's may not be real."]}, "run_times": {"this_property": ["r²SCAN single point with independent-particle optics (12 atoms, 864 k-points, 161 bands, k·p interpolation between the k-points, spin-polarised): 1.8 min on 16 vCPUs (Intel Xeon)."]}}